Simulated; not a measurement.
{"formula": "BaSn5", "space_group": "P6/mmm", "property": "relaxed structure and ground state", "method": {"name": "BLYP", "program": "dft", "in_general": "The crystal is relaxed with density functional theory in a plane-wave PAW code, using BLYP, a GGA functional, with spin. DFT starts from a learned potential's guess (PET-MAD or PET-OMat) where that lies near the starting structure, and from the starting structure too where the guess goes far. A few collinear magnetic orders are tried wherever a moment survives, and the relaxation keeps the starting symmetry unless such an order lowers it. All this is at 0 K, for perfectly ordered crystals, without zero-point energy, spin–orbit coupling, a Hubbard U or long-range dispersion forces."}, "values": {"volume_Å3_per_atom": 33.79, "density_g_per_cm3": 5.99, "formation_energy_eV_per_atom": -0.159, "band_gap_eV": 0.0, "magnetic_order": "none"}, "structure": {"cell": {"a": 5.603, "c": 7.456}, "sites": [["Ba", "1a", 0, 0, 0], ["Sn", "1b", 0, 0, 0.5], ["Sn", "4h", "1/3", "2/3", 0.2954]], "relaxed_in": "BLYP", "starting_structure": "a calculated one from the Materials Project", "before_relaxation": {"space_group": "P6/mmm", "cell": {"a": 5.387, "c": 7.313}, "sites": [["Ba", "1a", 0, 0, 0], ["Sn", "1b", 0, 0, 0.5], ["Sn", "4h", "1/3", "2/3", 0.296]]}}, "notes_on_the_results": {"notes": ["Relaxed BaSn₅: space group P6/mmm, 6 atoms in the primitive cell, 33.79 Å³ per atom, 5.99 g/cm³", "Neighbours: Ba has 14 Sn (2 at 3.73 and 12 at 3.91 Å). Sn1 has 12 Sn at 3.58 Å and 2 Ba at 3.73 Å. Sn2 has 7 Sn (1 at 3.05, 3 at 3.23 and 3 at 3.58 Å) and 3 Ba at 3.91 Å.", "Formation energy: −0.159 eV per atom, from bcc Ba (space group Im-3m) and grey Sn (space group Fd-3m).", "Magnetism: no moments survive from a start with parallel spins.", "Band gap (BLYP): none, so it is a metal. The density of states at the Fermi level, averaged over about 0.1 eV, is 0.57 per eV per atom."]}, "run_times": {"this_calculation": ["BLYP single point, 4 runs (6 atoms): from 5 s (100 k-points, spin-polarised) to 13 s (567 k-points) on 4 vCPUs, summing to 32 s.", "BLYP relaxation, 2 runs (6 atoms): 8 s (245 k-points, 6 steps) and 20 s (567 k-points, 4 steps) on 4 vCPUs (AMD EPYC).", "BLYP single point with band energies (6 atoms, 294 k-points, bands at 109 k-points): 21 s on 4 vCPUs (Intel Xeon).", "Together these used 5.4 vCPU-minutes."]}}